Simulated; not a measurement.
{"formula": "Rb4Y3PuO8", "space_group": "R-3m", "property": "electric field gradients and quadrupole couplings", "method": {"name": "r²SCAN+U (U = 1 eV on Pu)", "program": "dft", "known_error": "In our tests on 74 crystals, none a known magnet or with a U, 83 quadrupole couplings lay typically 10% from the measured ones, but small ones can be far off, and in four salts with nearly degenerate d orbitals Fe's Mössbauer splittings were mostly 1.6 to 3 times too large."}, "notes": ["The gradients are for atoms at rest. Vzz is the tensor's principal value of largest size. A coupling is the size of eQVzz/h, for the isotope's tabulated quadrupole moment Q (Stone, IAEA, INDC(NDS)-0833, 2021). A site's number counts its element's sites in the structure's order.", "Spin–orbit coupling is left out, which can move the gradients at and beside Pu. In our tests it moved some heavy elements' by next to nothing, and Bi's in Bi₂Se₃ by over half.", "The remaining notes are on the crystal's structure and ground state.", "With spin–orbit coupling a gap in r²SCAN+U is usually too narrow, so it needn't be nearer the real one than the gap without.", "r²SCAN+U can choose the wrong magnetic order, or give one to a crystal that really has none."], "caution": "The crystal's structure or ground state is in some doubt; see the notes after the results.", "values": {"sites": {"Rb1": {"Vzz_1e21_V_per_m2": -13.4, "asymmetry": 0.01, "Vzz_axis": "along c", "isotope": "87Rb", "quadrupole_coupling_size_MHz": 43.2, "highest_NQR_line_MHz": 21.6}, "Rb2": {"Vzz_1e21_V_per_m2": -11.5, "asymmetry": 0.07, "Vzz_axis": "along c", "isotope": "87Rb", "quadrupole_coupling_size_MHz": 37.2, "highest_NQR_line_MHz": 18.6}, "Y": {"Vzz_1e21_V_per_m2": 8.86, "asymmetry": 0.17}, "Pu": {"Vzz_1e21_V_per_m2": null}, "O1": {"Vzz_1e21_V_per_m2": -0.22, "asymmetry": 0.29, "isotope": "17O", "quadrupole_coupling_size_MHz": 0.134, "highest_NQR_line_MHz": 0.04}, "O2": {"Vzz_1e21_V_per_m2": -0.78, "asymmetry": 0.27, "isotope": "17O", "quadrupole_coupling_size_MHz": 0.481, "highest_NQR_line_MHz": 0.142}}}, "structure": {"cell": {"a": 7.041, "c": 19.526}, "sites": [["Rb", "3a", 0, 0, 0], ["Rb", "9e", 0.5, 0, 0], ["Y", "9d", 0.5, 0, 0.5], ["Pu", "3b", 0, 0, 0.5], ["O", "6c", 0, 0, 0.2255], ["O", "18h", 0.1625, 0.8375, 0.1077]], "relaxed_in": "r²SCAN+U (U = 1 eV on Pu)", "starting_structure": "a calculated one from the Alexandria database"}, "ground_state": {"method": "r²SCAN+U", "program": "dft", "energy_above_hull_meV_per_atom": 0, "magnetic_order": "ferromagnetic", "kind_of_order_is_decided_in_this_method": false}, "notes_on_the_results": {"notes": ["In 10²¹ V/m², Vzz comes out as +46.9 (asymmetry 0.21) at Pu. That isn't given as a value, since the f shell may be partly filled, and this calculation can't be relied on for which of its orbitals are filled.", "The gradients are those of the magnetic state, whose order, uneven filling of the orbitals or slight distortion can give a site a gradient or an asymmetry that the structure's symmetry forbids. Where it makes a site's atoms differ, the largest is given. Vzz runs from −0.78 to −0.49 at O2. An NQR line leaves out the hyperfine field of that order, which would split it.", "The remaining notes are on the crystal's structure and ground state.", "The ground state's moments on plutonium are the spins alone, without the orbital moments that spin–orbit coupling brings. The real moments on plutonium, and their order, may be quite different, or they may vanish.", "The magnetic order is undecided, since the lowest states are too close to rank with confidence. The spins lie 7.0 Å or more apart and hardly couple, so they would be paramagnetic at all but the lowest temperatures.", "The gap depends on the order: in r²SCAN+U and on the same k-points, another state, with opposed spins and no net moment, has a gap that is 0.12 eV wider.", "The electrons with a U may settle in several states, and this is the lowest that a search found in this cell."]}, "run_times": {"this_property": ["r²SCAN+U single point with electric field gradients (16 atoms, 144 k-points, spin-polarised): 39 s on 16 vCPUs (Intel Xeon)."]}}